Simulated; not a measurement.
{"formula": "KCdAsF6", "space_group": "P312", "property": "spin–orbit splittings at the band edges", "method": {"name": "r²SCAN with spin–orbit coupling", "program": "dft", "known_error": "In our tests on 11 semiconductors with no atom heavier than tellurium, r²SCAN's split-off energies were typically 5% under the measured ones (in Carrier and Wei, arXiv:cond-mat/0403409), while its gaps are usually too narrow, and its spin splittings have had only one test against measurement (Sakano et al., arXiv:1205.3005)."}, "notes": ["The bands, and so the gap, were made self-consistent with spin–orbit coupling, with no atom moved.", "Coordinates of k are in the reciprocal axes of the conventional cell.", "The remaining notes are on the crystal's structure and ground state.", "The gap of a halide in r²SCAN is typically 25 to 35% too narrow, by our tests."], "structure": {"cell": {"a": 5.802, "c": 5.429}, "sites": [["K", "1a", 0, 0, 0], ["Cd", "1d", "1/3", "2/3", 0.5], ["As", "1f", "2/3", "1/3", 0.5], ["F", "6l", 0.3828, 0.0226, 0.7063]], "relaxed_in": "r²SCAN", "starting_structure": "a calculated one from the Alexandria database"}, "values": {"r²SCAN_gap_without_the_coupling_eV": 4.62, "r²SCAN_gap_with_the_coupling_eV": 4.6, "valence_top_at": "near k = (0.33, 0.33, 0.17)", "conduction_bottom_at": "near k = (0.29, 0.27, 0.1)", "valence_spin_splitting_meV": 1, "conduction_spin_splitting_meV": 70}, "ground_state": {"method": "r²SCAN", "program": "dft", "energy_above_hull_meV_per_atom": 152, "magnetic_order": "none"}, "notes_on_the_results": {"notes": ["Without the coupling, neither edge is a threefold level that lies clear of the other bands, so no split-off energy is given.", "Spins at the valence edge: the band's two branches lie within 1 meV of each other. The edge is a valley away from the k-points at which time reversal makes them meet, so it has no linear coefficient.", "Spins at the conduction edge: the band's two branches lie 70 meV apart. The edge is a valley away from the k-points at which time reversal makes them meet, so it has no linear coefficient. Of such points the band comes nearest to the edge at M, 13 meV higher, near which its branches part by 2αk, with α of 0.13 eV Å roughly along [0 3 1] and next to nothing across it."]}, "run_times": {"this_property": ["r²SCAN+SOC single point with band energies (9 atoms, 80 k-points, with a search for the band edges over many further k-points): 15 s on 16 vCPUs (Intel Xeon)."]}}